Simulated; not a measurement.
{"formula": "Tl2In3Br5", "space_group": "C2/m", "property": "spin–orbit splittings at the band edges", "method": {"name": "r²SCAN with spin–orbit coupling", "program": "dft", "known_error": "In our tests on 11 semiconductors with no atom heavier than tellurium, r²SCAN's split-off energies were typically 5% under the measured ones (in Carrier and Wei, arXiv:cond-mat/0403409), while its gaps are usually too narrow, and its spin splittings have had only one test against measurement (Sakano et al., arXiv:1205.3005)."}, "notes": ["The bands, and so the gap, were made self-consistent with spin–orbit coupling, with no atom moved.", "The crystal has an inversion, which with time reversal keeps every level twofold, so no band's spins are split.", "Coordinates of k are in the reciprocal axes of the conventional cell.", "The remaining notes are on the crystal's structure and ground state.", "Without spin–orbit coupling, the gap in r²SCAN+rVV10 of a halide of Tl or Pb is typically about 10% too narrow."], "values": {"r²SCAN_gap_without_the_coupling_eV": 1.6, "r²SCAN_gap_with_the_coupling_eV": 1.5, "valence_top_at": "zone-boundary point k = (0.5, 0.5, −0.5)", "conduction_bottom_at": "zone-boundary point k = (0, 0, 0.5)", "valence_spin_splitting_meV": 0, "valence_spin_splitting_coefficient_α_eV_Å": 0, "conduction_spin_splitting_meV": 0, "conduction_spin_splitting_coefficient_α_eV_Å": 0}, "structure": {"cell": {"a": 15.385, "b": 4.651, "c": 11.385, "beta": 119.46}, "sites": [["Tl", "4i", 0.2011, 1, 0.8009], ["In", "2a", 0, 1, 0], ["In", "4i", 0.3998, 1, 0.598], ["Br", "2c", 0, 1, 0.5], ["Br", "4i", 0.1985, 1, 0.3004], ["Br", "4i", 0.4019, 1, 0.1016]], "relaxed_in": "r²SCAN+rVV10", "starting_structure": "a calculated one from the Alexandria database"}, "ground_state": {"method": "r²SCAN+rVV10", "program": "dft", "energy_above_hull_meV_per_atom": 60, "magnetic_order": "none"}, "notes_on_the_results": {"notes": ["Without the coupling, neither edge is a threefold level that lies clear of the other bands, so no split-off energy is given.", "The remaining notes are on the crystal's structure and ground state.", "The crystal's relaxation began in space group P-1 with 10 atoms in the primitive cell, and ended within 0.03 Å of the higher symmetry of space group C2/m."]}, "run_times": {"this_property": ["r²SCAN single point (10 atoms, 30 k-points): 11 s on 4 vCPUs (Intel Xeon).", "r²SCAN single point (10 atoms, 120 k-points): 5 s on 16 vCPUs (AMD EPYC).", "r²SCAN single point with band energies (10 atoms, 30 k-points, bands at 110 k-points): 9 s on 16 vCPUs (Intel Xeon).", "r²SCAN single point with band energies (10 atoms, 30 k-points, bands at 44 k-points): 22 s on 4 vCPUs (Intel Xeon).", "r²SCAN+SOC single point with band energies (10 atoms, 30 k-points, with a search for the band edges over many further k-points): 25 s on 16 vCPUs (Intel Xeon).", "Together these used 13 vCPU-minutes."]}}